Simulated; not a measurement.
{"formula": "Li2MnHfS4", "space_group": "P2/m", "property": "relaxed structure and formation energy", "method": {"name": "r²SCAN", "program": "dft", "known_error": "On compounds other than oxides and halides in our tests, it missed measured formation enthalpies by 0.06 eV per atom and volumes by 1.6% on average. Its competing phases and elements may have used any of our builds. Put on one zero, their energies agreed within 0.13 meV per atom in nine of ten, but about one magnetic run in fifty ended in another state."}, "notes": ["A learned potential took the relaxation's first steps, and DFT finished it. No distortion of lower symmetry was looked for, except any that an order of spins or orbitals brings, so the crystal may be unstable against one.", "The values with spin–orbit coupling rest on a further run, with no atom moved and the spins started along c. All the others leave it out.", "The hull is built from a list of measured and predicted phases of these elements, in the same method. Most of those were relaxed by a learned potential and then loosely by DFT, which in a few left the potential's cell as it was.", "In our tests the cohesive energies of 22 transition metals missed by 0.4 eV per atom on average, and a compound carries its elements' errors in proportion.", "A label such as Li1 counts that element's sites, in the structure's order.", "Our list of phases has no other structure of this formula, so none was compared.", "Its gap is called direct or indirect in the zone of the magnetic cell, which is twice as large as the crystal's primitive cell and folds its bands.", "r²SCAN can choose the wrong magnetic order, or give one to a crystal that really has none."], "caution": "Some of these results are doubtful; see the notes after them.", "values": {"formation_energy_eV_per_atom": -1.552, "energy_above_hull_meV_per_atom": 33, "cohesive_energy_eV_per_atom": 4.62, "band_gap_eV": 0.46, "gap_is_direct": false, "least_direct_gap_eV": 0.48, "density_g_per_cm3": 4.4, "volume_Å3_per_atom": 17.7, "magnetic_order": "antiferromagnetic", "kind_of_order_is_decided_in_this_method": true, "net_moment_μB_per_formula_unit": 0.0, "formation_energy_with_spin_orbit_eV_per_atom": -1.55, "band_gap_with_spin_orbit_eV": 0.46, "dimensions_of_bonding": 3, "is_polar": false, "nearest_neighbours_Å": {"Hf–S": 2.53, "Mn–S": 2.57, "Li–S": 2.59}, "neighbours": {"Li1": "6 S (4 at 2.66 and 2 at 2.68 Å) [LiS₆ octahedron]", "Li2": "6 S (2 at 2.59 and 4 at 2.65 Å) [LiS₆ octahedron, angles 87 to 93°]", "Mn": "6 S (4 at 2.57 and 2 at 2.62 Å) [MnS₆ octahedron]", "Hf": "6 S (2 at 2.53 and 4 at 2.56 Å) [HfS₆ octahedron]", "S1": "1 Hf at 2.53 Å, 2 Mn at 2.57 Å and 3 Li (2 at 2.65 and 1 at 2.68 Å)", "S2": "2 Hf at 2.56 Å, 3 Li (1 at 2.59 and 2 at 2.66 Å) and 1 Mn at 2.62 Å"}, "shortest_distances_of_other_pairs_Å": {"Li–Li": 3.67, "Mn–Hf": 3.67, "Mn–Mn": 3.67, "Hf–Hf": 3.67, "Li–Mn": 3.7, "Li–Hf": 3.7}, "lowest_mixture_of_other_formulas": [{"formula": "Li2HfS3", "space_group": "C2/m", "share_of_atoms": 0.75, "formation_energy_eV_per_atom": -1.739, "structure_is_from": "Alexandria"}, {"formula": "MnS", "space_group": "F-43m", "share_of_atoms": 0.25, "formation_energy_eV_per_atom": -1.12, "structure_is_from": "the Materials Project"}], "energy_above_that_mixture_meV_per_atom": 33}, "structure": {"cell": {"a": 6.358, "b": 3.672, "c": 6.421, "beta": 109.12}, "sites": [["Li", "1a", 0, 0, 0], ["Li", "1e", 0.5, 0.5, 0], ["Mn", "1f", 0, 0.5, 0.5], ["Hf", "1g", 0.5, 0, 0.5], ["S", "2m", 0.2494, 0, 0.7352], ["S", "2n", 0.2609, 0.5, 0.2573]], "relaxed_in": "r²SCAN", "before_relaxation": {"source": "a calculated one from the Alexandria database", "space_group": "P2/m", "cell": {"a": 6.355, "b": 3.659, "c": 6.44, "beta": 109.38}, "sites": [["Li", "1a", 0, 0, 0], ["Li", "1e", 0.5, 0.5, 0], ["Mn", "1f", 0, 0.5, 0.5], ["Hf", "1g", 0.5, 0, 0.5], ["S", "2m", 0.2472, 0, 0.7338], ["S", "2n", 0.2593, 0.5, 0.2556]]}}, "notes_on_the_results": {"notes": ["Through its 6 S, Li1 shares edges with 6 Li, 4 Mn and 2 Hf, and corners with 6 Hf. Through its 6 S, Li2 shares edges with 6 Li, 2 Mn and 4 Hf, and corners with 6 Mn. Through its 6 S, Mn shares edges with 6 Li, 2 Mn and 4 Hf, and corners with 6 Li. Through its 6 S, Hf shares edges with 6 Li, 4 Mn and 2 Hf, and corners with 6 Li.", "The formation energy is relative to bcc Li, antiferromagnetic δ-Mn (lower in r²SCAN than its usual form), hcp Hf and orthorhombic S₈.", "The MnS in the mixture lies 45 meV per atom below its usual form, which is in space group Fm-3m (COD 9008675).", "Without a U, the gap in r²SCAN of a compound with moments on an open d shell can be several times too narrow."]}, "run_times": {"relaxation_and_ground_state": ["The learned potential PET-OMat, first guess at the structure, which DFT may not use (8 atoms): 8 s on 4 vCPUs (AMD EPYC).", "r²SCAN single point, 7 runs (8 atoms, spin-polarised): from 11 s (80 k-points) to 27 s (250 k-points) on 4 vCPUs (Intel Xeon), summing to 1.9 min.", "r²SCAN single point, 9 runs (spin-polarised): from 5 s (16 atoms, 4×4×4 k-mesh, light settings) to 19 s (16 atoms, 128 k-points) on 16 vCPUs, summing to 1.7 min.", "r²SCAN relaxation (8 atoms, 250 k-points, spin-polarised, 6 steps): 15 s on 16 vCPUs (Intel Xeon).", "r²SCAN single point with band energies, 4 runs (16 atoms, spin-polarised): from 11 s (40 k-points, bands at 12 k-points) to 35 s (128 k-points, bands at 163 k-points) on 16 vCPUs (Intel Xeon), summing to 91 s.", "r²SCAN+SOC single point with band energies (16 atoms, 40 k-points, bands at 12 k-points): 45 s on 16 vCPUs (Intel Xeon).", "Together these used 75 vCPU-minutes."]}}